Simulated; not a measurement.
{"film": "Ru", "face": "Ru(0001)", "precursor": "Ru(Me-amd)2(CO)2", "co_reactants": ["Si2H6"], "abbreviations": {"HMe-amd": "N,N'-dimethylacetamidine, C4H10N2", "Me-amd": "N,N'-dimethylacetamidinate, C4H9N2"}, "about": "A calculated cycle of thermal atomic layer deposition (ALD), in growth on one face of the film itself, so it says nothing of nucleation on another material. Its values are calculated, and use a measurement only where they say so. The precursor and the process may never have been tried, and volatility wasn't calculated. * marks an adsorbed species, (g) a gas and (s) a solid. Formulas show which atoms are joined, and no multiple bonds.", "caveat": "In rev-vdW-DF2's tests of this slab with Cl, CO and an adatom, a finer k-mesh than the energies' moved an energy of adsorption by up to 0.01 eV (0.5%), a wider cell (where the site was the same) by 0.01 eV (0.6%), and more held layers by 0.07 eV (3.3%), where the percentages are of those energies' mean size.", "series": ["Thermal ALD on Ru(0001) with Si2H6, in which the metal's precursor changes", "Thermal ALD on Ru(0001) from Ru(Me-amd)2(CO)2, in which the co-reactant changes", "Thermal ALD from Ru(Me-amd)2(CO)2 and Si2H6, in which the film or its face changes"], "conditions": "Ru(Me-amd)2(CO)2 at 10 Pa for 2 s, then Si2H6 at 100 Pa for 10 s, each followed by 5 s in vacuum.", "method": {"slab": "The slab was cut from the crystal at rev-vdW-DF2's lattice (a = 2.711, c = 4.276 Å), and is 6.4 Å thick, with its lowest 50% of atoms held.", "dft": "Plane-wave PAW DFT in our DFT code. Each adsorbed fragment and each step was calculated alone on a slab about 11 to 14 Å wide. Learned potentials proposed poses and paths, and rev-vdW-DF2 gave the structures and the adsorbates' harmonic vibrations. r²SCAN+rVV10, optB88-vdW and RPBE are single points on those. optB88-vdW is close kin to rev-vdW-DF2, so their agreement shows little. RPBE has no dispersion, and can leave a molecule unbound on those structures, which acts as a false barrier to its landing, so its kinetics means little for bulky precursors.", "network": "The steps were listed by rule: the loss of each ligand, the scissions of small fragments, chosen transfers of H and of ligands, and the ways to volatile products. A step outside that list may be faster. A metal complex or silane that any of our cycles doses is taken only in the pose in which it lands, even where a step makes it on the face. Some have a form that is lower by 0.2 to about 2 eV, so such a step can be far too slow. A larger ligand breaks down only by the one or two routes that a rough search with the learned potential PET-MAD found easiest, and takes H in one order. That choice matters: for one Ru precursor, adding other cycles' carbon fragments cut the growth 7 to 600 times, and the precursor's own deposition thousands of times.", "rates": "Harmonic transition-state theory, on the adsorbates' own modes less a saddle's lowest, with those under 50 cm⁻¹ raised to that, and ideal gases with their full entropy. There's no tunnelling, and equivalent paths count once. Diffusion and a molecule's landing in its adsorbed state are assumed to have no barrier. An atom joins or leaves a solid, with no barrier, as a bare adatom. On a flat face a lone one usually lies well above the solid, so the last ligand may leave more easily at a real step or island. A metal atom can also do so with one of the face's O, as at a kink, and in a further run with one halogen. Either can give etching, which may or may not be real. Where DFT's layers of a compound film's own elements, or of Al or Zn, gather into islands, atoms also pass straight between those and the solids, which can speed etching as well as growth, though a step's values are a lone adatom's. Other atoms first have to leave theirs.", "simulation": "Our own mean-field rate equations, with 15 sites a nm² and nothing fitted to measurements, ran from the clean face for up to 100 cycles. Residues can go on building up for thousands, so even a growth that isn't marked as still changing may later fall, or stop. By-products never return, one with a metal, Si or B but no C or H leaves no faster than its vapour pressure in that functional allows (where it isn't also a reactant, and the calculated solids and 100 Pa of O2 can make it up; RPBE's is often many powers of ten above the others', and can give false etching), and the face keeps its structure. In a cycle, residues stay on top and block the face, and a solid that their chemical potentials favour is only noted. The precursor was also run by itself, on the steps that all its cycles on this face share, and once more with its metal's carbides, nitrides, oxides and phosphides free to grow and one atomic layer of the film within reach. Any carbon of its own can also become graphite, with no barrier, in a third such run, and in no other. In those three its own O, and its N except on a nitride, are crowded as its other fragments are. No other solid has a surface of its own, so the model can miss the growth of an oxide that ends a real window. The cycles ended sooner only where they repeated exactly, or were very slow to integrate. Any others are marked as still changing if their deposit varied by over 5% plus 0.005 atoms a nm² in the last 30, unless they swing. A swing's mean can depend on the time steps. Si or B that nothing takes up stays adsorbed, so its dose limits itself by assumption. Bare foreign adatoms that are under 1e-20 a site name no solid, unless the face also holds islands of them, or bare carbon chains.", "crowding": "A fragment's binding weakens as in DFT's layers of it, or of one with the same two or more atoms other than H, and steeply beyond the densest, which a small cell can make too sharp for a large ligand. Any other, and NH3, is raised by the layer's spreading pressure times its van der Waals footprint, and if it's volatile by at most its binding. Any attraction in DFT's layers is left out, unless single atoms gather into islands. A gas with a calculated vapour pressure counts as volatile above 1e-4 Pa, a sharp switch that can itself start or stop the growth. Only this cycle's own layers lend their curves, so another cycle on this face may crowd the same fragment differently. A molecule that may lie on top of the layer takes almost no room, so one that evaporates slowly can pile up past a layer. A metal complex's saddle is raised as its reactants are, and any other by the mean of its two sides. There are no hydrogen bonds between unlike species, so NH3 and H2O are hindered too much. In 5678 of our rev-vdW-DF2 calculations of a fragment or a saddle in a layer of another, made after this rule was chosen, the mean rise was 0.52 eV, and 0.80 eV by this rule, whose mean error was 0.50 eV (77% of the rises' mean size). 40% of those layers were of O, CO, Cl or F, and 75% on pure metals. A full layer can jam, since a step's products need their whole size in it, which can give a false lack of growth. Growth can be very sensitive to those sizes: making one residue 7% smaller cut one cycle's a hundredfold, and giving fragments that differ only in H their own sizes, in place of one, moved some onsets by over 200 K, in several functionals alike. The model also assumes that H crowds only H, that bare metal atoms crowd only each other, that a co-reactant's own O, N, halogen, Si, B, Al or Zn species crowd only each other (but for O beside a halide or oxide precursor), and that all the rest crowd each other. In DFT's layers those groups do crowd each other. The assumption stands in for a real layer's defects and for reactions on top of it, so the groups' amounts can add up to more than a real face holds. One further run has a single group. Where a layer was calculated in two cells, and its lone fragment binds more strongly in the wider one than in the narrower, that gain counts as part of the crowding here, also for the fragments that take its curve, and so isn't in the printed steps."}, "checks_against_measurements": ["This model missed our pass mark against published processes (70% of each outcome right, and temperatures within 50 K, better than guessing their median and 75% in order). So did an earlier version, whose cases guided its changes. It ran at its own doses, on flat faces, and is fitted to no case, but wasn't built blind to any. Growth counted, self-limited or not, at any temperature that the paper tried, unless one foreign solid stayed favoured. The figures are rev-vdW-DF2's. Its new cases are too few for a pass. Of 6 processes that grew the metal, it grew it in 3, but all of those are just old cases with one more dose. In 6 that grew an oxide or a nitride, it grew no metal, but nothing else either. For 7 precursors, its temperatures of decomposition were a mean 219 K from the published ones (42% of the absolute temperature; +162 K with its sign), or 120 K (23%; +40 K) if their carbon can become graphite, against 85 K for guessing their median. Many of the published ones are only upper bounds, and one is disputed. On the old cases, which are no test of the changes, it grew the metal in 19 of the 24 that did (RPBE in 4, and rev-vdW-DF2 in 2 if every adsorbate crowds every other), and wrongly in 3 of the 11 that didn't. It was off by 78 K (16%; +58 K) in 18 lowest reported temperatures of growth, against 47 K for guessing, and by 267 K (50%; +255 K) in 8 of decomposition, or 126 K (24%; +37 K) with graphite, against 86 K. Temperatures outside 50 to 650 °C count as those ends, and without graphite 9 of the 15 precursors didn't decompose below 650 °C. Most of the processes that grew the metal burn the ligands of Ru, Rh or Ir, and none confirms the model's growth from a chloride, or of a silicide or an aluminide.", "Against the tabulated enthalpies of 26 whole reactions of 12 precursors (halides, carbonyls and RuO₄), for each molecule of precursor, the mean absolute error was 1.57 eV (47% of the mean size) in rev-vdW-DF2, 1.59 (47%) in r²SCAN+rVV10, 1.94 (57%) in optB88-vdW and 1.76 (52%) in RPBE. Every one was too far uphill in every method, so the methods' spread doesn't show this error. VASP repeated three of them in all but RPBE, and was a further 0.05 to 0.36 eV uphill (2% to 13% of the error). In rev-vdW-DF2, 93 differences between them of over 0.3 eV (5.1 on average) were 15% off, and 95% had the right sign. So rev-vdW-DF2 missed our pass mark (0.5 eV and 15%). For 3 that burn two precursors' ligands, the mean absolute error was 5.53 eV (8.9% of the mean size) in rev-vdW-DF2, 4.46 (7.1%) in r²SCAN+rVV10, 5.67 (9.1%) in optB88-vdW and 4.88 (7.8%) in RPBE. So rev-vdW-DF2 missed our pass mark (the same).", "Against 15 barriers of small molecules on Ru, Rh, Ir and NiAl, derived from measurements (three are those of functionals that match molecular beams, one of them RPBE), the mean absolute error was 0.41 eV (46% of the mean size) in rev-vdW-DF2, 0.50 (55%) in r²SCAN+rVV10, 0.35 (39%) in optB88-vdW and 0.16 (18%) in RPBE. On average rev-vdW-DF2 put the 7 from the gas 0.56 eV (77%) too low, the 5 splittings on the surface 0.29 eV (31%) too low and the 3 recombinations 0.28 eV (22%) too high. In rev-vdW-DF2, 29 differences between them of over 0.2 eV (0.87 on average) were 58% off, and 86% had the right sign. So rev-vdW-DF2 missed our pass mark (0.2 eV and 25%, with differences under 50% off and 85% right in sign). RPBE met it. Trends between faces are barely tested. No measured case had a halogen, a precursor or a large ligand, or was on Mo or a silicide.", "Against 9 binding energies of H, O and small molecules on Ru, Rh and Ir, derived from measurements, the mean absolute error was 0.33 eV (29% of the mean size) in rev-vdW-DF2, 0.49 (43%) in r²SCAN+rVV10, 0.33 (29%) in optB88-vdW and 0.29 (25%) in RPBE. In rev-vdW-DF2, all of them were too strong. RPBE's error is mostly that of NH₃ and two alkanes, which it binds too weakly or not at all. In rev-vdW-DF2, 7 differences between them of over 0.2 eV (0.61 on average) were 25% off, and 100% had the right sign. So rev-vdW-DF2 missed our pass mark (0.2 eV and 25%, with differences under 50% off and 85% right in sign). Trends between faces are barely tested. No measured case had a halogen, a precursor or a large ligand, or was on Mo or a compound."], "this_network": {"fragments": 94, "steps": {"with a saddle": 138, "with no saddle on their lowest proposed path": 3, "with an estimated top": 2, "dropped, since a fragment of theirs falls apart by itself": 4}, "layers": 20}, "how_steps_are_given": "Each functional's list is the reaction energy and the barrier (electronic, in eV), and log10 of the rate constant per second at 200, 300 and 400 °C. All are for the bare face, and count from reactants that lie apart, so crowding changes them. A rate is the constant times each reactant's coverage, and a landing's is for one site at its dose's pressure. The bonds and the prefactor are rev-vdW-DF2's, and the prefactor goes with the electronic barrier at 300 °C. The lists of fastest steps rank only scissions, chosen transfers and desorption, and not additions or most other reverse steps, which may be faster.", "cycle": {"simulation": "rev-vdW-DF2's at 400 °C", "outcome": "no growth of Ru, with solid SiC favoured", "route": "A closed route for one unit of film, which doesn't run at any useful rate. It's pieced together from the commonest steps in any of that simulation's cycles, with a preference for taking up a co-reactant and for ordinary by-products.", "net": {"reaction": "Ru(Me-amd)2(CO)2(g) + Si2H6(g) → Ru(s) + 2 SiH3N(C(CH3)(NCH3))(CH3)(g) + 2 CO(g)", "electronic energy, and free energy at 200, 300 and 400 °C with each gas at 1 bar, in eV": {"rev-vdW-DF2": [0.79, -0.7, -0.99, -1.28], "r²SCAN+rVV10": [0.84, -0.65, -0.94, -1.23], "optB88-vdW": [0.81, -0.68, -0.97, -1.26], "RPBE": [0.61, -0.88, -1.17, -1.45]}, "agreement": "The functionals agree on the sign at 300 °C, where they differ by up to 0.23 eV, or 23% of its mean size.", "by_other_methods": {"about": "Enthalpy at 298 K, partly from measurement. The gases and the solid's free atoms are in each method, in Gaussians, with rev-vdW-DF2's vibrations. The atoms condense by their elements' measured enthalpies of sublimation (CRC Handbook, 2000), and a compound forms from its elements in rev-vdW-DF2. It has no spin–orbit coupling, whose lowering of a heavy atom would put deposition further downhill. No rate or simulation uses it. Against the tabulated enthalpies of 12 reductions of gaseous halides and oxides by H₂, the mean absolute error was 0.46 eV (20% of the mean size) in ωB97M-V, 0.55 (23%) in ωB97M(2) and 0.35 (15%) in CCSD(T). So ωB97M-V missed our pass mark (0.5 eV and 15%). On the 26 reactions by which the slabs' methods were checked, the mean absolute error was 0.72 eV (21% of the mean size) in ωB97M-V, 0.85 (25%) in ωB97M(2) and 0.32 (9.4%) in CCSD(T). On the 3 that burn ligands, the mean absolute error was 1.68 eV (2.7% of the mean size) in ωB97M-V, 1.68 (2.7%) in ωB97M(2) and 0.32 (2.1%) in CCSD(T) (on the 1 that gave a value). No scored case had Rh or Ir.", "enthalpy_at_25_°C_eV": {"CCSD(T)": -0.09, "ωB97M-V": -0.71, "ωB97M(2)": 0.14}}}, "doses": [{"dose": "Ru(Me-amd)2(CO)2", "sum": "Ru(Me-amd)2(CO)2(g) + 6 CHC* + 2 Si* → Ru(s) + 2 SiH3N(C(CH3)(NCH3))(CH3)(g) + 2 CO(g) + 6 C2*", "steps": [{"step": "Ru(Me-amd)2(CO)2(g) → Ru(Me-amd)2(CO)2*", "rev-vdW-DF2": [-4.72, 0.0, 3.6, 3.6, 3.6], "r²SCAN+rVV10": [-5.53, 0.0, 3.6, 3.6, 3.6], "optB88-vdW": [-4.61, 0.0, 3.6, 3.6, 3.6], "RPBE": [-0.78, 0.0, 0.0, -1.4, -2.3]}, {"step": "Ru(Me-amd)2(CO)2* → Ru(Me-amd)(CO)2* + Me-amd*", "note": "Its top is the highest of several saddles.", "rev-vdW-DF2": [-0.67, 0.33, 10.3, 10.9, 11.4], "r²SCAN+rVV10": [-0.61, 0.4, 9.6, 10.3, 10.9], "optB88-vdW": [-0.58, 0.22, 11.4, 11.9, 12.2], "RPBE": [-0.78, 0.0, 13.0, 13.1, 13.1], "bonds_at_the_saddle": "Ru–N 2.71 Å", "log10_prefactor": 13.8}, {"step": "Ru(Me-amd)(CO)2* → Ru(Me-amd)(CO)* + CO*", "rev-vdW-DF2": [0.04, 0.51, 7.8, 8.8, 9.5], "r²SCAN+rVV10": [0.01, 0.49, 8.0, 9.0, 9.6], "optB88-vdW": [-0.08, 0.45, 8.4, 9.3, 9.9], "RPBE": [-0.53, 0.31, 9.9, 10.5, 10.9], "bonds_at_the_saddle": "Ru–O 2.88 Å", "log10_prefactor": 13.2}, {"step": "Ru(Me-amd)(CO)* → Ru(CO)* + Me-amd*", "rev-vdW-DF2": [0.25, 0.49, 8.0, 8.9, 9.6], "r²SCAN+rVV10": [0.22, 0.5, 7.9, 8.8, 9.4], "optB88-vdW": [0.31, 0.5, 8.0, 8.9, 9.5], "RPBE": [0.23, 0.44, 8.6, 9.4, 9.9], "bonds_at_the_saddle": "Ru–N 3.60 Å", "log10_prefactor": 13.2}, {"step": "Ru(CO)* → Ru* + CO*", "rev-vdW-DF2": [-0.19, 0.27, 10.0, 10.5, 10.9], "r²SCAN+rVV10": [-0.21, 0.27, 9.9, 10.5, 10.8], "optB88-vdW": [-0.22, 0.26, 10.1, 10.5, 10.9], "RPBE": [-0.22, 0.31, 9.6, 10.2, 10.6], "bonds_at_the_saddle": "Ru–C 2.84 Å", "log10_prefactor": 12.9}, {"step": "CHC* → C2* + H*", "times": "6", "rev-vdW-DF2": [0.48, 1.31, 0.7, 2.9, 4.5], "r²SCAN+rVV10": [0.42, 1.31, 0.7, 2.9, 4.5], "optB88-vdW": [0.52, 1.35, 0.3, 2.6, 4.2], "RPBE": [0.55, 1.37, 0.0, 2.4, 4.0], "bonds_at_the_saddle": "C–H 1.60 Å", "log10_prefactor": 14.4}, {"step": "CO* → CO(g)", "times": "2", "rev-vdW-DF2": [2.03, 2.03, -5.3, -1.7, 0.8], "r²SCAN+rVV10": [2.22, 2.22, -7.3, -3.4, -0.6], "optB88-vdW": [1.99, 1.99, -4.8, -1.3, 1.1], "RPBE": [1.65, 1.65, -1.2, 1.7, 3.7], "log10_prefactor": 16.2}, {"step": "Si* + H* → SiH*", "times": "2", "rev-vdW-DF2": [0.24, 0.34, 9.9, 10.5, 11.0], "r²SCAN+rVV10": [0.25, 0.36, 9.6, 10.3, 10.8], "optB88-vdW": [0.18, 0.32, 10.1, 10.7, 11.1], "RPBE": [0.11, 0.3, 10.3, 10.9, 11.3], "bonds_at_the_saddle": "Si–H 2.09 Å", "log10_prefactor": 13.5}, {"step": "SiH* + H* → SiH2*", "times": "2", "rev-vdW-DF2": [0.13, 0.14, 11.5, 11.9, 12.1], "r²SCAN+rVV10": [0.11, 0.14, 11.7, 12.0, 12.2], "optB88-vdW": [0.11, 0.13, 11.7, 12.0, 12.3], "RPBE": [0.09, 0.12, 11.9, 12.2, 12.4], "bonds_at_the_saddle": "Si–H 2.31 Å", "log10_prefactor": 13.1}, {"step": "Me-amd* + SiH2* → SiH2N(C(CH3)(NCH3))(CH3)*", "times": "2", "rev-vdW-DF2": [0.13, 0.51, 7.1, 8.1, 8.8], "r²SCAN+rVV10": [0.17, 0.56, 6.6, 7.7, 8.4], "optB88-vdW": [0.16, 0.49, 7.3, 8.3, 8.9], "RPBE": [0.38, 0.51, 7.1, 7.9, 8.5], "bonds_at_the_saddle": "N–Si 2.41 Å", "log10_prefactor": 12.6}, {"step": "SiH2N(C(CH3)(NCH3))(CH3)* + H* → SiH3N(C(CH3)(NCH3))(CH3)(g)", "times": "2", "note": "No minimum was found for SiH3N(C(CH3)(NCH3))(CH3)*, whose pieces stand for it.", "rev-vdW-DF2": [4.35, 4.35, -25.7, -17.5, -11.8], "r²SCAN+rVV10": [4.95, 4.95, -32.0, -22.7, -16.3], "optB88-vdW": [4.05, 4.05, -22.5, -14.9, -9.6], "RPBE": [2.06, 2.06, -1.2, 2.7, 5.4], "log10_prefactor": 20.8}, {"step": "Ru* → Ru(s)", "reaction_energy_eV": {"rev-vdW-DF2": -1.34, "r²SCAN+rVV10": -1.37, "optB88-vdW": -1.26, "RPBE": -1.24}}]}, {"dose": "Si2H6", "sum": "Si2H6(g) + 6 C2* → 6 CHC* + 2 Si*", "steps": [{"step": "Si2H6(g) → SiH2* + SiH* + 3 H*", "note": "No minimum was found for Si2H6*, whose pieces stand for it.", "rev-vdW-DF2": [-5.73, 0.0, 5.0, 5.0, 4.9], "r²SCAN+rVV10": [-6.46, 0.0, 5.0, 5.0, 4.9], "optB88-vdW": [-5.25, 0.0, 5.0, 5.0, 4.9], "RPBE": [-4.35, 0.0, 5.0, 5.0, 4.9]}, {"step": "SiH2* → SiH* + H*", "rev-vdW-DF2": [-0.13, 0.01, 13.0, 13.1, 13.1], "r²SCAN+rVV10": [-0.11, 0.02, 13.0, 13.1, 13.1], "optB88-vdW": [-0.11, 0.02, 13.0, 13.1, 13.1], "RPBE": [-0.09, 0.03, 13.0, 13.1, 13.1], "bonds_at_the_saddle": "Si–H 2.31 Å", "log10_prefactor": 13.2}, {"step": "SiH* → Si* + H*", "times": "2", "rev-vdW-DF2": [-0.24, 0.1, 12.5, 12.6, 12.7], "r²SCAN+rVV10": [-0.25, 0.11, 12.4, 12.5, 12.6], "optB88-vdW": [-0.18, 0.14, 12.0, 12.2, 12.4], "RPBE": [-0.11, 0.19, 11.5, 11.8, 12.0], "bonds_at_the_saddle": "Si–H 2.09 Å", "log10_prefactor": 13.5}, {"step": "C2* + H* → CHC*", "times": "6", "rev-vdW-DF2": [-0.48, 0.82, 4.7, 6.3, 7.4], "r²SCAN+rVV10": [-0.42, 0.89, 4.1, 5.7, 6.9], "optB88-vdW": [-0.52, 0.83, 4.7, 6.3, 7.3], "RPBE": [-0.55, 0.82, 4.8, 6.3, 7.4], "bonds_at_the_saddle": "C–H 1.60 Å", "log10_prefactor": 13.5}]}]}, "competing_reactions": {"fastest_steps_of_each_reactant_and_ligand": {"Ru(Me-amd)2(CO)2*": [{"step": "Ru(Me-amd)2(CO)2* → Ru(Me-amd)(CO)2* + Me-amd*", "values": "as above"}, {"step": "Ru(Me-amd)2(CO)2* → Ru(Me-amd)2(CO)* + CO*", "rev-vdW-DF2": [-0.34, 0.25, 10.2, 10.6, 10.9], "r²SCAN+rVV10": [-0.25, 0.33, 9.3, 9.9, 10.3], "optB88-vdW": [-0.28, 0.25, 10.2, 10.6, 10.9], "RPBE": [-0.29, 0.36, 9.1, 9.7, 10.1], "bonds_at_the_saddle": "Ru–C 2.19 Å", "log10_prefactor": 12.8}, {"step": "Ru(Me-amd)2(CO)2* → Ru(CH3NC(CH3)NCH2)(Me-amd)(CO)2* + H*", "rev-vdW-DF2": [-0.48, 0.41, 9.9, 10.5, 10.9], "r²SCAN+rVV10": [-0.49, 0.45, 9.4, 10.1, 10.6], "optB88-vdW": [-0.4, 0.49, 9.0, 9.7, 10.3], "RPBE": [-0.42, 0.46, 9.3, 10.0, 10.5], "bonds_at_the_saddle": "C–H 1.45 Å", "log10_prefactor": 14.1}, {"step": "Ru(Me-amd)2(CO)2* → Ru(Me-amd)2(CO)2(g)", "rev-vdW-DF2": [4.72, 4.72, -25.3, -16.6, -10.4], "r²SCAN+rVV10": [5.53, 5.53, -33.9, -23.7, -16.5], "optB88-vdW": [4.61, 4.61, -24.2, -15.6, -9.6], "RPBE": [0.78, 0.78, 13.0, 13.1, 13.1], "log10_prefactor": 24.9}], "Me-amd*": [{"step": "Me-amd* → CH3NC(CH3)NCH2* + H*", "rev-vdW-DF2": [-0.42, 0.44, 10.0, 10.6, 11.1], "r²SCAN+rVV10": [-0.42, 0.48, 9.7, 10.3, 10.8], "optB88-vdW": [-0.33, 0.54, 9.0, 9.8, 10.4], "RPBE": [-0.32, 0.51, 9.3, 10.0, 10.5], "bonds_at_the_saddle": "C–H 1.50 Å", "log10_prefactor": 14.5}], "CO*": [{"step": "CO* → CO(g)", "values": "as above"}, {"step": "CO* → C* + O*", "rev-vdW-DF2": [-0.25, 2.03, -8.7, -5.1, -2.5], "r²SCAN+rVV10": [-0.44, 2.07, -9.1, -5.4, -2.8], "optB88-vdW": [-0.18, 2.13, -9.8, -5.9, -3.2], "RPBE": [0.21, 2.42, -12.9, -8.5, -5.4], "bonds_at_the_saddle": "C–O 1.77 Å", "log10_prefactor": 12.8}]}, "the_precursor_alone": {"about": "One dose and purge of the precursor on the clean face at 400 °C, in rev-vdW-DF2's simulation.", "gases_given_off_less_taken_up_per_nm2": {"H2(g)": 21, "HCN(g)": 12, "CO(g)": 6.1, "Ru(Me-amd)2(CO)2(g)": -3.0, "C2H2(g)": 0.016}, "left_on_each_nm2": {"C2*": 5.8, "C*": 0.15, "CHC*": 0.15, "CH*": 0.098}, "one_of_its_routes": "Ru(Me-amd)2(CO)2(g) → Ru(s) + 4 HCN(g) + 2 CO(g) + 7 H2(g) + 2 C2*", "steps": [{"step": "Ru(Me-amd)2(CO)2(g) → Ru(Me-amd)2(CO)2*", "values": "as above"}, {"step": "Ru(Me-amd)2(CO)2* → Ru(Me-amd)(CO)2* + Me-amd*", "values": "as above"}, {"step": "Ru(Me-amd)(CO)2* → Ru(Me-amd)(CO)* + CO*", "values": "as above"}, {"step": "Ru(Me-amd)(CO)* → Ru(CO)* + Me-amd*", "values": "as above"}, {"step": "Me-amd* → CH3NC(CH3)NCH2* + H*", "times": "2", "values": "as above"}, {"step": "CH3NC(CH3)NCH2* → CH3NC(CH3)NCH* + H*", "times": "2", "rev-vdW-DF2": [-0.17, 0.47, 9.4, 10.0, 10.5], "r²SCAN+rVV10": [-0.23, 0.43, 9.7, 10.3, 10.8], "optB88-vdW": [-0.07, 0.56, 8.4, 9.2, 9.8], "RPBE": [-0.11, 0.51, 8.9, 9.7, 10.2], "bonds_at_the_saddle": "C–H 1.53 Å", "log10_prefactor": 14.1}, {"step": "CH3NC(CH3)NCH* → CH3NC(CH3)NC* + H*", "times": "2", "rev-vdW-DF2": [-0.12, 0.59, 8.0, 8.8, 9.5], "r²SCAN+rVV10": [-0.23, 0.51, 8.7, 9.5, 10.0], "optB88-vdW": [-0.08, 0.63, 7.4, 8.4, 9.1], "RPBE": [-0.24, 0.55, 8.4, 9.2, 9.7], "bonds_at_the_saddle": "C–H 1.45 Å", "log10_prefactor": 14.0}, {"step": "CH3NC(CH3)NC* → CH2NC(CH3)NC* + H*", "times": "2", "rev-vdW-DF2": [-0.36, 0.4, 10.1, 10.6, 10.9], "r²SCAN+rVV10": [-0.37, 0.43, 9.8, 10.3, 10.7], "optB88-vdW": [-0.26, 0.5, 9.0, 9.7, 10.2], "RPBE": [-0.19, 0.55, 8.5, 9.3, 9.8], "bonds_at_the_saddle": "C–H 1.55 Å", "log10_prefactor": 14.1}, {"step": "CH2NC(CH3)NC* → CHNC(CH3)NC* + H*", "times": "2", "rev-vdW-DF2": [-0.36, 0.27, 11.5, 11.8, 12.0], "r²SCAN+rVV10": [-0.37, 0.27, 11.5, 11.8, 12.0], "optB88-vdW": [-0.26, 0.36, 10.5, 10.9, 11.3], "RPBE": [-0.25, 0.36, 10.5, 11.0, 11.3], "bonds_at_the_saddle": "C–H 1.59 Å", "log10_prefactor": 14.1}, {"step": "CHNC(CH3)NC* → CNC(CH3)NC* + H*", "times": "2", "rev-vdW-DF2": [-0.25, 0.38, 10.2, 10.7, 11.0], "r²SCAN+rVV10": [-0.33, 0.17, 12.4, 12.5, 12.6], "optB88-vdW": [-0.22, 0.47, 9.2, 9.8, 10.3], "RPBE": [-0.37, 0.57, 8.1, 8.9, 9.6], "bonds_at_the_saddle": "C–H 1.50 Å", "log10_prefactor": 14.0}, {"step": "CNC(CH3)NC* → CNC(CH2)NC* + H*", "times": "2", "rev-vdW-DF2": [0.04, 0.83, 4.1, 5.4, 6.3], "r²SCAN+rVV10": [-0.16, 0.68, 5.8, 6.7, 7.5], "optB88-vdW": [0.24, 1.04, 2.0, 3.6, 4.8], "RPBE": [0.69, 1.44, -2.3, 0.1, 1.8], "bonds_at_the_saddle": "C–H 1.53 Å", "log10_prefactor": 12.7}, {"step": "CNC(CH2)NC* → CH2CNC* + CN*", "times": "2", "rev-vdW-DF2": [0.17, 1.08, 2.7, 4.6, 6.0], "r²SCAN+rVV10": [0.11, 1.14, 2.1, 4.1, 5.6], "optB88-vdW": [0.14, 1.07, 2.8, 4.7, 6.1], "RPBE": [0.07, 1.06, 2.9, 4.8, 6.2], "bonds_at_the_saddle": "N–C 2.01 Å", "log10_prefactor": 14.1}, {"step": "CH2CNC* → CH2C* + CN*", "times": "2", "rev-vdW-DF2": [-0.73, 0.45, 9.0, 9.8, 10.4], "r²SCAN+rVV10": [-0.88, 0.46, 8.9, 9.7, 10.3], "optB88-vdW": [-0.78, 0.44, 9.1, 9.9, 10.4], "RPBE": [-0.82, 0.43, 9.2, 10.0, 10.5], "bonds_at_the_saddle": "N–C 1.83 Å", "log10_prefactor": 13.8}, {"step": "Ru(CO)* → Ru* + CO*", "values": "as above"}, {"step": "CH2C* → CHC* + H*", "times": "2", "rev-vdW-DF2": [-0.1, 0.81, 6.2, 7.5, 8.4], "r²SCAN+rVV10": [-0.18, 0.77, 6.6, 7.8, 8.7], "optB88-vdW": [0.03, 0.94, 4.8, 6.3, 7.4], "RPBE": [0.05, 0.93, 4.9, 6.4, 7.4], "bonds_at_the_saddle": "C–H 1.48 Å", "log10_prefactor": 14.6}, {"step": "CHC* → C2* + H*", "times": "2", "values": "as above"}, {"step": "CN* + H* → HCN*", "times": "4", "rev-vdW-DF2": [0.1, 0.85, 4.3, 5.9, 7.0], "r²SCAN+rVV10": [0.2, 0.9, 3.7, 5.4, 6.6], "optB88-vdW": [0.11, 0.86, 4.2, 5.8, 6.9], "RPBE": [0.16, 0.84, 4.4, 6.0, 7.1], "bonds_at_the_saddle": "C–H 1.47 Å", "log10_prefactor": 13.4}, {"step": "HCN* → HCN(g)", "times": "4", "rev-vdW-DF2": [2.05, 2.05, -4.6, -0.9, 1.7], "r²SCAN+rVV10": [2.3, 2.3, -7.3, -3.1, -0.2], "optB88-vdW": [1.86, 1.86, -2.7, 0.7, 3.1], "RPBE": [1.21, 1.21, 4.3, 6.4, 8.0], "log10_prefactor": 17.1}, {"step": "CO* → CO(g)", "times": "2", "values": "as above"}, {"step": "2 H* → H2*, with no saddle by assumption", "times": "7", "note": "Many starts of H2* fell apart as they relaxed on the learned potential PET-MAD, so the simulation lets it split and rejoin with no saddle, beside any path that has one. DFT didn't test that.", "reaction_energy_eV": {"rev-vdW-DF2": 0.71, "r²SCAN+rVV10": 0.77, "optB88-vdW": 0.67, "RPBE": 0.66}}, {"step": "H2* → H2(g)", "times": "7", "rev-vdW-DF2": [0.52, 0.52, 9.1, 9.9, 10.5], "r²SCAN+rVV10": [0.69, 0.69, 7.3, 8.5, 9.3], "optB88-vdW": [0.44, 0.44, 9.9, 10.6, 11.1], "RPBE": [0.28, 0.28, 11.6, 12.0, 12.3], "log10_prefactor": 14.5}, {"step": "Ru* → Ru(s)", "values": "as above"}]}, "by_thermodynamics": {"about": "Each reactant's most favourable overall reaction by itself or with the film, whatever its rate, among the calculated solids and this network's gases, by rev-vdW-DF2's free energy at 300 °C.", "Ru(Me-amd)2(CO)2": {"reaction": "Ru(Me-amd)2(CO)2(g) → Ru(s) + 9/2 C(s) + CO2(g) + 2 N2(g) + 9/2 CH4(g)", "electronic energy, and free energy at 200, 300 and 400 °C with each gas at 1 bar, in eV": {"rev-vdW-DF2": [-3.36, -7.7, -8.5, -9.28], "r²SCAN+rVV10": [-3.4, -7.74, -8.54, -9.33], "optB88-vdW": [-3.38, -7.72, -8.52, -9.3], "RPBE": [-4.24, -8.58, -9.38, -10.17]}, "agreement": "The functionals agree on the sign at 300 °C, where they differ by up to 0.88 eV, or 10% of its mean size."}, "Si2H6": {"reaction": "2 Ru(s) + Si2H6(g) → 2 RuSi(s) + 3 H2(g)", "electronic energy, and free energy at 200, 300 and 400 °C with each gas at 1 bar, in eV": {"rev-vdW-DF2": [-2.89, -3.89, -4.07, -4.26], "r²SCAN+rVV10": [-3.13, -4.13, -4.31, -4.5], "optB88-vdW": [-2.43, -3.43, -3.61, -3.8], "RPBE": [-2.54, -3.54, -3.72, -3.91]}, "agreement": "The functionals agree on the sign at 300 °C, where they differ by up to 0.70 eV, or 18% of its mean size."}}, "decomposition_in_the_gas": {"method": "Single points in Gaussian bases in our DFT code, on PBE0-D3(BJ) structures, for the single steps that a search with the learned potential OrbMol-v2 found likeliest. Saddles have transition-state theory's rates, and bonds that break without one a ceiling, from rejoining at every collision. The rates are for 10 Pa of the vapour in 100 Pa of N2, and are forward ones alone, so less is lost where the products rejoin. Surfaces, chains and routes of several steps aren't counted, and can be far faster. Against 5 measured rates of silanes' and aluminium alkyls' eliminations at high pressure, the rates were off by a mean factor of 18.1 in ωB97M-V, 19.8 in PBE0-D3(BJ) and 86.0 in r²SCAN-D4. As free-energy barriers, in ωB97M-V, 8 differences between them of over 0.2 eV (0.68 on average) were 29% off, and 100% had the right sign. So ωB97M-V missed our pass mark (tenfold, with differences under 50% off and 85% right in sign). No transition metal's rate was checked, nor the slowing at low pressure. These rates aren't in the simulation.", "Ru(Me-amd)2(CO)2": {"fastest_at_400_°C": "Ru(Me-amd)2(CO)2 → Ru(Me-amd)2(CO) + CO", "log10 of a ceiling on the calculated channels' forward rate per second at 200, 300 and 400 °C": {"ωB97M-V": [0.5, 3.6, 5.7], "PBE0-D3(BJ)": [-1.7, 1.6, 4.0], "r²SCAN-D4": [-1.7, 2.1, 3.8], "ωB97M(2)": [-1.5, 2.0, 4.4], "CCSD(T)": [-0.5, 2.7, 5.0]}}, "Si2H6": {"fastest_at_400_°C": "Si2H6 → SiH4 + SiH2", "doubts": ["Some of these results are doubtful; see the notes after them."], "log10 of the calculated channels' forward rate per second at 200, 300 and 400 °C": {"ωB97M-V": [-7.6, -3.8, -1.2], "PBE0-D3(BJ)": [-9.8, -5.4, -2.5], "r²SCAN-D4": [-9.9, -5.5, -2.6], "ωB97M(2)": [-8.0, -4.1, -1.5], "CCSD(T)": [-8.0, -4.1, -1.5]}, "notes_on_the_results": {"doubts": ["This molecule is one of the check's. At 327 °C and high pressure, ωB97M-V's rate for single molecules is 25 times too fast."]}}}}, "simulated_growth": {"about": "Simulated every 25 °C. Growth is the metal's atoms a nm² in the last cycle, and counts from 0.15. It's unlimited, as in chemical vapour deposition, if it's over 30 or if a dose of the precursor by itself still deposits over a quarter as much after 200 to 1,900 s of it, on the shared steps, which lack any traps or routes that this cycle's add. That deposit may then still be changing, by tenfold or more. What one reactant deposits otherwise is named at about that share, and etching is a net loss of the metal. Such rates assume an endless supply of gas. Self-limited growth needn't be saturated, since the cycle may clear the residues that stop a reactant by itself. A window is where growth is self-limited, the metal's share of the deposit is within 9 at.% of the film's, the precursor doesn't go on depositing with its residues, and no foreign solid is named. One is named only if it's favoured at the end of every dose (in unlimited growth, of the precursor's), among the elements and the incomplete set of compounds, nearly all binary, that were calculated. The face also has to hold over one atom a nm² of each of its foreign elements, even if only in whole ligands, so a solid may be favoured within a window too. Of several, the one that gains most for each of its atoms is named, though another may be more stable. All four functionals put every checked deposition from a halide, a carbonyl or RuO4 too far uphill, by about half of its enthalpy's mean size, so a lack of growth, or etching, may be false even where they agree.", "doubt": "As the precursor lands, a ligand already lets go of much of its hold on the metal, so its binding includes that, and its first barriers aren't those of the whole molecule. Whether a search finds such a form is partly chance, and can make similar precursors' binding differ by over 2 eV. The precursor's carbon has no sink in the model's main runs, so any that stays shuts the face, and limits the growth by assumption. A lack of deposition by the precursor alone, or a window's upper end, is therefore no sign that it's stable. In the other limit, if its carbon can also become graphite with no barrier, which may be too easy, the precursor alone first goes on depositing at 175 °C in rev-vdW-DF2. Only bare C atoms and chains become graphite, so any other fragments can jam the face, and delay that by over 100 K.", "rev-vdW-DF2": {"outcomes": {"50 to 125 °C": "no growth of Ru, with solid Si3N4 favoured", "150 to 650 °C": "no growth of Ru, with solid SiC favoured"}, "°C": [100, 150, 200, 250, 300, 350, 400], "Ru in a cycle": [0, 0, 0, 0, 0, 0, 0], "Ru from the precursor alone, with no sink for its carbon": [0, 0.017, 0, 0, 0, 0, 0], "Ru from the precursor alone, if its residues can form solids, and its carbon graphite, with no barrier": [0, 0.079, 0.54, 6.2, 36, 13, 52], "C left in broken ligands by its first dose": [12, 14, 12, 13, 13, 12, 12], "at_400_°C_where_the_cycles_give_no_growth": {"left_on_each_nm2": {"Si*": 16, "C2*": 6.1, "C*": 0.1}, "most_limiting_step": "None was found within a few cycles, but making C2H2* → C2H2(g) ten times faster both ways helps later. Over the last 20 of 200 more cycles the mean growth is 0.00055 with that haste, and 0.00015 without. No other step was followed so long."}}, "r²SCAN+rVV10": {"outcomes": {"50 to 175 °C": "no growth of Ru, with solid Si3N4 favoured", "200 to 650 °C": "no growth of Ru, with solid SiC favoured"}, "°C": [100, 150, 200, 250, 300, 350, 400], "Ru in a cycle": [0, 0, 0, 0, 0, 0, 0], "Ru from the precursor alone, with no sink for its carbon": [0, 0, 0.011, 0, 0, 0, 0], "Ru from the precursor alone, if its residues can form solids, and its carbon graphite, with no barrier": [0, 0, 0.25, 0.6, 3.6, 13, 56], "C left in broken ligands by its first dose": [12, 12, 15, 12, 13, 13, 12], "at_400_°C_where_the_cycles_give_no_growth": {"left_on_each_nm2": {"Si*": 17, "C2*": 6.3, "C*": 0.054}, "most_limiting_step": "None was found within a few cycles, but making C2H2* → C2H2(g) ten times faster both ways helps later. Over the last 20 of 200 more cycles the mean growth is 0.0029 with that haste, and 7.5e-05 without. No other step was followed so long."}}, "optB88-vdW": {"outcomes": {"50 to 150 °C": "no growth of Ru, with solid Si3N4 favoured", "175 to 650 °C": "no growth of Ru, with solid SiC favoured"}, "°C": [100, 150, 200, 250, 300, 350, 400], "Ru in a cycle": [0, 0, 0, 0, 0, 0, 0], "Ru from the precursor alone, with no sink for its carbon": [0, 0.0065, 0, 0, 0, 0, 0], "Ru from the precursor alone, if its residues can form solids, and its carbon graphite, with no barrier": [0, 0.017, 0.71, 3.5, 60, 620, 3600], "C left in broken ligands by its first dose": [12, 15, 9.5, 13, 12, 12, 12], "at_400_°C_where_the_cycles_give_no_growth": {"left_on_each_nm2": {"Si*": 16, "C2*": 6.0, "C*": 0.13}, "most_limiting_step": "None was found within a few cycles, but making C2H2* → C2H2(g) ten times faster both ways helps later. Over the last 20 of 200 more cycles the mean growth is 0.021 with that haste, and 0.0003 without. No other step was followed so long."}}, "RPBE": {"outcomes": {"50 to 650 °C": "no growth of Ru, with solid Ru2Si3 favoured"}, "°C": [100, 150, 200, 250, 300, 350, 400], "Ru in a cycle": [0, 0, 0, 0, 0, 0, 0], "Ru from the precursor alone, with no sink for its carbon": [0, 0, 0, 0, 0, 0, 0], "Ru from the precursor alone, if its residues can form solids, and its carbon graphite, with no barrier": [0, 0, 0, 0, 0, 0, 0], "C left in broken ligands by its first dose": [3.2, 3.2, 2.6, 2.3, 1.2, 0.72, 0.45], "at_400_°C_where_the_cycles_give_no_growth": {"left_on_each_nm2": {"Si*": 16, "C*": 1.0, "N*": 0.51}, "most_limiting_step": "The face is still slowly filling with C and N, of which the doses remove less than they bring."}}, "rev-vdW-DF2, if every adsorbate crowds every other": {"50 to 225 °C": "no growth of Ru, with solid Si3N4 favoured", "250 to 650 °C": "no growth of Ru, with solid Ru2Si3 favoured"}}, "one_simulated_cycle": {"about": "Cycle 100 of rev-vdW-DF2's simulation at 400 °C, on each nm². Only the largest amounts are given.", "doses": [{"dose": "Ru(Me-amd)2(CO)2", "gases_given_off_less_taken_up": {}, "left_after_its_purge": {"Si*": 16, "C2*": 6.1, "C*": 0.1}}, {"dose": "Si2H6", "gases_given_off_less_taken_up": {}, "left_after_its_purge": {"Si*": 16, "C2*": 6.1, "C*": 0.1}}]}, "simulated_window_up_to_400_°C": {"rev-vdW-DF2": "none", "r²SCAN+rVV10": "none", "optB88-vdW": "none", "RPBE": "none", "agreement": "No functional has one.", "rev-vdW-DF2, if every adsorbate crowds every other": "none"}}